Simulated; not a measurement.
{"formula": "IrCuB", "space_group": "Fdd2", "property": "plasma frequency and Fermi velocity", "method": {"name": "r²SCAN", "program": "The DFT code and BoltzTraP2 26.3.1", "known_error": "In our tests on 28 metals, its plasma frequencies missed the measured ones by 13% in the median and were mostly too high, most of all in the magnets Fe and FeSn, at 1.7 and 2.6 times the measured."}, "notes": ["BoltzTraP2 interpolated the bands from 619 irreducible k-points. The sums over the Fermi surface are at 300 K, without spin–orbit coupling. The plasma frequency is Drude's, unscreened. All electrons are taken to have one mean free path λ, which isn't calculated. Correlations that make electrons heavier are left out."], "structure": {"cell": {"a": 8.679, "b": 9.938, "c": 6.507}, "sites": [["Ir", "16b", 0.0155, 0.1369, 0], ["Cu", "16b", 0.0853, 0.1144, 0.5874], ["B", "16b", 0.0594, 0.2323, 0.2733]], "relaxed_in": "r²SCAN", "starting_structure": "a measured one from the Crystallography Open Database"}, "values": {"plasma_frequency_eV": 2.45, "rms_fermi_velocity_1e5_m_per_s": 4.21, "resistivity_times_mean_free_path_1e-16_ohm_m2": 38.4, "lowest_plasma_frequency_eV": 2.17, "highest_plasma_frequency_eV": 2.84, "resistivity_times_mean_free_path_along_best_axis_1e-16_ohm_m2": 31.1, "resistivity_times_mean_free_path_along_worst_axis_1e-16_ohm_m2": 48.3}, "ground_state": {"method": "r²SCAN", "program": "dft", "energy_above_hull_meV_per_atom": 0, "magnetic_order": "none"}, "notes_on_the_results": {"notes": ["The plasma frequency is 2.84 eV along c, 2.27 along b and 2.17 along a, with a root mean square of 2.45.", "The resistivity times λ is 31.1 × 10⁻¹⁶ Ω m² along c, 39.5 along b and 48.3 along a, with a harmonic mean of 38.4."]}, "run_times": {"this_property": ["r²SCAN single point with band energies, 5 runs (12 atoms, 288 k-points): from 15 s (bands at 106 k-points) to 49 s (bands at 320 k-points) on 16 vCPUs, summing to 2.7 min.", "BoltzTraP2, band interpolation and Boltzmann transport, 3 runs (12 atoms, 4 bands): from 3 s (106 irreducible k-points) to 5 s (619 irreducible k-points) on 4 vCPUs (Intel Xeon), summing to 12 s.", "Together these used 44 vCPU-minutes."]}}